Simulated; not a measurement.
{"formula": "SrZn2O3", "space_group": "Immm", "property": "relaxed structure and formation energy", "method": {"name": "r²SCAN", "program": "dft", "known_error": "On oxides and halides in our tests, it missed measured formation enthalpies by 0.07 eV per atom and volumes by 1% on average. Its competing phases and elements may have used one too. Put on one zero, their energies agreed within 0.13 meV per atom in nine of ten, but about one magnetic run in fifty ended in another state."}, "notes": ["A learned potential took the relaxation's first steps, and DFT finished it. No distortion of lower symmetry was looked for, except any that an order of spins or orbitals brings, so the crystal may be unstable against one.", "The hull is built from a list of measured and predicted phases of these elements, in the same method. Most of those were relaxed by a learned potential and then loosely by DFT, which in a few left the potential's cell as it was.", "A label such as O1 counts that element's sites, in the structure's order.", "The formation energy is relative to fcc Sr (ferromagnetic in r²SCAN, unlike the real metal; the moments lower that metal by about 8 meV per Sr atom), hcp Zn and O₂ molecules.", "Our list of phases has no other structure of this formula, so none was compared.", "The gap of an oxide of Zn, Cd, In or tetravalent Sn in r²SCAN is often half the real one."], "values": {"formation_energy_eV_per_atom": -2.061, "energy_above_hull_meV_per_atom": 33, "cohesive_energy_eV_per_atom": 4.27, "band_gap_eV": 1.87, "gap_is_direct": false, "least_direct_gap_eV": 2.53, "density_g_per_cm3": 5.99, "volume_Å3_per_atom": 12.31, "magnetic_order": "none", "dimensions_of_bonding": 3, "is_polar": false, "nearest_neighbours_Å": {"Zn–O": 1.96, "Sr–O": 2.66}, "neighbours": {"Sr": "8 O (4 at 2.66 and 4 at 2.70 Å) [SrO₈ cube]", "Zn": "5 O (1 at 1.96, 2 at 2.04 and 2 at 2.13 Å) [ZnO₅ trigonal bipyramid]", "O1": "2 Zn at 1.96 Å (180° apart) and 4 Sr at 2.70 Å", "O2": "4 Zn (2 at 2.04 and 2 at 2.13 Å) and 2 Sr at 2.66 Å"}, "shortest_distances_of_other_pairs_Å": {"Zn–Zn": 2.99, "Sr–Zn": 3.25, "Sr–Sr": 3.32}, "lowest_mixture_of_other_formulas": [{"formula": "SrZnO2", "space_group": "Pnma", "share_of_atoms": 0.667, "formation_energy_eV_per_atom": -2.323, "structure_is_from": "the Materials Project"}, {"formula": "ZnO", "space_group": "P6_3mc", "share_of_atoms": 0.333, "formation_energy_eV_per_atom": -1.636, "structure_is_from": "the Materials Project"}], "energy_above_that_mixture_meV_per_atom": 33}, "structure": {"cell": {"a": 3.322, "b": 4.261, "c": 10.433}, "sites": [["Sr", "2a", 0, 0, 0], ["Zn", "4i", 0, 0, 0.3119], ["O", "2c", 0.5, 0.5, 0], ["O", "4j", 0.5, 0, 0.1986]], "relaxed_in": "r²SCAN", "before_relaxation": {"source": "a calculated one from the Open Quantum Materials Database", "space_group": "Immm", "cell": {"a": 3.336, "b": 4.274, "c": 10.499}, "sites": [["Sr", "2a", 0, 0, 0], ["Zn", "4i", 0, 0, 0.3121], ["O", "2c", 0.5, 0.5, 0], ["O", "4j", 0.5, 0, 0.1978]]}}, "notes_on_the_results": {"notes": ["Through its 8 O, Sr shares faces with 2 Sr, edges with 2 Sr and 10 Zn, and corners with 4 Sr and 4 Zn. Through its 5 O, Zn shares edges with 5 Sr and 4 Zn, and corners with 2 Sr and 5 Zn (Zn–O–Zn 109 to 180°).", "The relaxed crystal is itself among the listed phases, one from OQMD.", "No moments survive from a start with parallel spins.", "The band gap is indirect, from the zone-boundary point k = (0.5, 0.5, 0) to Γ. The least direct gap lies at Γ. Here k is in the reciprocal axes of the conventional cell."]}, "run_times": {"relaxation_and_ground_state": ["r²SCAN single point, 2 runs (6 atoms): 6 s (540 k-points) and 8 s (144 k-points, spin-polarised) on 4 vCPUs (AMD EPYC).", "r²SCAN relaxation (6 atoms, 144 k-points, 6 steps): 8 s on 4 vCPUs (AMD EPYC).", "r²SCAN single point with band energies, 2 runs (6 atoms, 144 k-points): 4 s (bands at 20 k-points) and 7 s (bands at 165 k-points) on 4 vCPUs (AMD EPYC).", "Together these used 2.2 vCPU-minutes."]}}